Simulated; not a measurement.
{"formula": "Lu6SeO12", "space_group": "R-3", "property": "relaxed structure and formation energy", "method": {"name": "r²SCAN", "program": "dft", "known_error": "On oxides and halides in our tests, it missed measured formation enthalpies by 0.07 eV per atom and volumes by 1% on average. Its competing phases and elements may have used any of our builds. Put on one zero, their energies agreed within 0.13 meV per atom in nine of ten, but about one magnetic run in fifty ended in another state."}, "notes": ["A learned potential took the relaxation's first steps, and DFT finished it. No distortion of lower symmetry was looked for, except any that an order of spins or orbitals brings, so the crystal may be unstable against one.", "The hull is built from a list of measured and predicted phases of these elements, in the same method. Most of those were relaxed by a learned potential and then loosely by DFT, which in a few left the potential's cell as it was.", "A label such as O1 counts that element's sites, in the structure's order.", "The formation energy is relative to hcp Lu (ferromagnetic in r²SCAN, unlike the real metal; the moments lower that metal by about 25 meV per Lu atom), trigonal Se and O₂ molecules.", "Our list of phases has no other structure of this formula, so none was compared.", "The gap in r²SCAN is typically 20 to 30% too narrow, by our tests."], "structure": {"cell": {"a": 9.487, "c": 9.09}, "sites": [["Lu", "18f", 0.044, 0.2558, 0.644], ["Se", "3a", 0, 0, 0], ["O", "18f", 0.0327, 0.2249, 0.4017], ["O", "18f", 0.0429, 0.1801, 0.8908]], "relaxed_in": "r²SCAN", "before_relaxation": {"source": "a guess, made by putting other elements into another crystal's structure, and relaxing or resizing it with learned potentials", "space_group": "R-3", "cell": {"a": 9.465, "c": 9.063}, "sites": [["Lu", "18f", 0.0432, 0.2547, 0.6447], ["Se", "3a", 0, 0, 0], ["O", "18f", 0.0324, 0.2246, 0.4015], ["O", "18f", 0.0427, 0.1793, 0.8909]]}}, "values": {"formation_energy_eV_per_atom": -3.22, "energy_above_hull_meV_per_atom": 0, "cohesive_energy_eV_per_atom": 6.51, "band_gap_eV": 2.27, "gap_is_direct": false, "least_direct_gap_eV": 2.32, "density_g_per_cm3": 9.29, "volume_Å3_per_atom": 12.43, "magnetic_order": "none", "dimensions_of_bonding": 3, "is_polar": false, "nearest_neighbours_Å": {"Se–O": 1.84, "Lu–O": 2.13}, "neighbours": {"Lu": "7 O at 2.13 to 2.56 Å", "Se": "6 O at 1.84 Å [SeO₆ octahedron, angles 86 to 94°]", "O1": "4 Lu (1 at 2.13, 1 at 2.17 and 2 at 2.22 Å)", "O2": "1 Se at 1.84 Å and 3 Lu (1 at 2.35, 1 at 2.40 and 1 at 2.56 Å)"}, "shortest_distances_of_other_pairs_Å": {"Lu–Lu": 3.45}, "lowest_mixture_of_other_formulas": [{"formula": "Lu2O3", "space_group": "Ia-3", "share_of_atoms": 0.526, "formation_energy_eV_per_atom": -3.86, "structure_is_from": "the Materials Project"}, {"formula": "Lu2SeO6", "space_group": "P2_12_12_1", "share_of_atoms": 0.474, "formation_energy_eV_per_atom": -2.5, "structure_is_by_analogy": true}], "energy_above_that_mixture_meV_per_atom": -4}, "notes_on_the_results": {"notes": ["Through its 7 O, Lu shares edges with 8 Lu and 1 Se, and corners with 2 Lu and 1 Se. Through its 6 O, Se shares edges with 6 Lu, and corners with 6 Lu.", "The relaxed crystal is itself among the listed phases, one built by analogy with a form of Lu₆TeO₁₂.", "No moments survive from a start with parallel spins.", "The band gap is indirect, from a point near k = (0.38, −0.32, 0.25) to Γ. The least direct gap lies at Γ. Here k is in the reciprocal axes of the conventional cell."]}, "run_times": {"relaxation_and_ground_state": ["The learned potential PET-MAD, first guess at the structure, which DFT may not use (19 atoms): 8 s on 4 vCPUs (AMD EPYC).", "r²SCAN single point, 2 runs (19 atoms): 14 s (54 k-points, spin-polarised) and 48 s (160 k-points) on 4 vCPUs.", "r²SCAN relaxation (19 atoms, 54 k-points, 6 steps): 13 s on 16 vCPUs (Intel Xeon).", "r²SCAN single point with band energies (19 atoms, 54 k-points, bands at 63 k-points): 17 s on 16 vCPUs (Intel Xeon).", "r²SCAN single point with band energies, 2 runs (19 atoms, 54 k-points): 21 s (bands at 18 k-points) and 26 s (bands at 15 k-points) on 4 vCPUs (Intel Xeon).", "Together these used 16 vCPU-minutes."]}}